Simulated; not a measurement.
{"material": "amorphous Fe₆₇B₂₄Si₉", "nominal_atomic_percent": {"B": 24.0, "Fe": 67.0, "Si": 9.0}, "how_its_cells_were_made": "The learned potential PET-OMat-S 1.0 cooled 4 melts of about 100 atoms (starting temperature 2400 to 2500 K) at 66 to 69 K/ps, with its pressure corrected to DFT's, to 45% of their starting temperature, and then to 300 K in a few ps. VASP, in r²SCAN at one k-point, with collinear spin from a ferromagnetic start, then relaxed each glass's atoms and volume at 0 K. So fast a quench leaves more disorder than a real glass has, and the composition may really crystallise or unmix.", "cell": "Number 3 of 4. One cell's values scatter about the glass's.", "atoms_in_the_cell": {"B": 24, "Fe": 67, "Si": 9}, "structure": {"method": "A learned potential's quench, relaxed in r²SCAN by VASP.", "cubic_cell_side_angstrom": 10.055, "positions_angstrom": {"B": [[5.93, 8.84, 1.89], [3.12, 1.17, 6.86], [4.83, 9.48, 0.72], [2.53, 1.39, 1.74], [2.79, 6.75, 4.62], [1.11, 5.26, 2.92], [9.07, 4.22, 5.41], [2.21, 2.25, 0.22], [9.76, 7.46, 6.09], [2.02, 7.8, 8.31], [7.31, 4.07, 8.06], [6.74, 6.05, 5.92], [5.98, 6.9, 4.63], [2.02, 4.02, 0.07], [4.05, 0.65, 8.22], [2.93, 4.54, 6.73], [8.61, 8.85, 6.18], [6.92, 1.71, 6.21], [8.36, 1.17, 1.61], [0.79, 4.8, 9.01], [5.82, 2.27, 0.2], [3.41, 8.47, 3.6], [7.54, 1.06, 3.18], [6.85, 6.1, 0.32]], "Fe": [[4.08, 2.81, 6.01], [2.17, 6.57, 6.58], [5.5, 4.99, 1.84], [2.88, 2.95, 8.26], [4.91, 3.92, 3.96], [0.29, 6.65, 8.27], [6.33, 0.74, 1.49], [6.72, 7.0, 2.4], [0.78, 4.49, 6.99], [7.41, 10.04, 4.94], [5.36, 0.27, 6.58], [6.43, 4.16, 9.82], [8.73, 7.22, 0.44], [2.66, 5.52, 8.75], [6.37, 8.1, 10.03], [8.33, 9.68, 0.12], [2.39, 9.42, 1.03], [0.68, 2.99, 4.95], [1.97, 0.66, 8.77], [0.5, 8.79, 9.54], [8.66, 2.85, 7.18], [0.3, 5.88, 4.87], [1.42, 3.18, 2.07], [0.43, 2.88, 9.29], [9.65, 1.28, 3.36], [9.39, 6.72, 2.79], [6.5, 8.07, 6.55], [5.71, 1.61, 4.25], [7.97, 2.6, 4.62], [0.39, 1.0, 0.92], [1.81, 8.42, 5.07], [4.14, 0.22, 2.51], [7.33, 5.12, 4.03], [7.13, 2.96, 2.28], [4.26, 7.94, 5.54], [0.55, 5.35, 0.93], [8.78, 4.84, 9.25], [1.57, 0.77, 5.4], [3.72, 0.19, 4.87], [6.57, 3.91, 6.15], [8.54, 5.68, 6.75], [3.74, 8.72, 9.27], [2.98, 5.26, 1.67], [0.51, 9.0, 7.12], [2.49, 4.69, 4.48], [4.4, 6.32, 3.51], [7.92, 9.13, 2.55], [1.82, 7.24, 2.82], [9.77, 8.94, 4.29], [8.05, 5.08, 1.6], [7.85, 2.06, 9.65], [5.65, 8.82, 3.89], [1.73, 0.03, 3.19], [5.93, 0.25, 9.12], [8.0, 7.4, 4.74], [4.01, 1.24, 0.16], [4.76, 6.18, 9.86], [9.51, 4.13, 3.28], [4.7, 5.56, 5.87], [2.96, 9.17, 7.09], [5.87, 2.34, 8.03], [6.62, 6.13, 8.17], [2.99, 2.25, 3.72], [9.34, 0.87, 5.92], [4.18, 7.73, 1.68], [7.67, 0.23, 7.54], [4.11, 3.69, 0.09]], "Si": [[4.75, 2.54, 2.08], [1.03, 2.16, 7.12], [8.32, 8.01, 8.26], [9.64, 0.8, 8.56], [4.8, 4.46, 7.95], [9.27, 3.12, 1.19], [0.14, 8.79, 1.84], [2.16, 7.17, 0.35], [4.42, 7.19, 7.72]]}}, "density": {"method": "The volume that VASP's r²SCAN gave after the learned potential's quench.", "known_error": "Against 31 measured amorphous metals it was 3% high on average, and its root-mean-square error in a change was 9%.", "g_per_cm3": 6.95}}